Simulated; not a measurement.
{"material": "amorphous SiO₂/largely crystalline HfO₂ with an oxide layer of 50% Nd and 50% U, at 3.6×10¹⁴ cations/cm²", "family": "thinner and thicker dipole layers between amorphous silica and largely crystalline hafnia", "design": {"dopant": "U", "codopant": "Nd", "share": 50, "cations": 4}, "added_cations_1e14_per_cm2": {"Nd": 1.81, "U": 1.81}, "method": "Learned potentials made this structure. NEP89 quenched the two films, and PET-MAD relaxed them, and then, with every mass set to 25 u, melted the middle of the stack at 5000 K, held it at 3200 K for 4.5 ps, cooled it to 1400 K in 9 ps and then to 100 K, and relaxed it. r²SCAN in our DFT code at 500 eV (PAW, Γ point, dipole correction) then relaxed it for up to 12 steps, towards 0.12 eV/Å. Atoms tagged 0 stayed where the potentials put them, and those tagged 2 moved as one body. The undoped stacks' and crystalline oxides' values were calculated beforehand in our DFT code, with the same PAW files. A threshold shift is the vacuum step of a blank, which is the same stack with a layer of HfO₂, less this stack's. The learned potential is poor for open 4f shells, so it melted La in place of Nd, and only the DFT relaxation tells the two apart. There Nd is trivalent, with its 4f electrons held in the core, so their levels are left out of the gap. The blank's layer has as many cations as this one. What HSE06 adds to the blank is taken from a blank with eight. No cell was tested for whether bonds still join the silica to the hafnia.", "check_against_measurements": "At this dose the method failed its check. With La, Al and Y, mean shifts from the blank were 0.165 V off, where predicting no shift gives 0.166, though the three came out in the measured order. From the stack with no layer, which wasn't the check's zero, they were 0.05 V off. The measured values were interpolated or scaled from other doses, and the other elements and quantities are unchecked at this one. No measured shift was compared for Nd. No measured shift was compared for U.", "limits": "There is no silicon channel, gate metal or fixed charge, and the layer was put at the interface by hand. The potentials have no explicit long-range electrostatics. PET-MAD's energies favour large dipoles more than r²SCAN's do, so it probably exaggerates differences between layers. The slab's free faces can set its gap. The melt's height is fixed by an assumed volume for each oxide, which the added thickness mostly repeats.", "note": "This is one small glass. Its step scatters from glass to glass by 0.6 to 1.2 V, depending on the layer, so only the mean of many is a prediction. A state's shares are as our DFT code divides it among the atoms, and another division would give other shares.", "caution": "Some of these results are doubtful; see the notes after them.", "zero_of_the_shifts": "The blank only adds HfO₂ to HfO₂, which should shift nothing, yet its vacuum step lies 0.21 ± 0.05 V from that of the stack with no layer, for an unknown cause. So the zero of these shifts is unsure by about that much, and those from the blank were mostly more negative than the measured ones.", "threshold_shift_of_all_cells_V": {"mean": -0.228, "standard_error": 0.063, "cells": 125, "mean_from_the_stack_with_no_layer": -0.016}, "r2SCAN": {"vacuum_step_hafnia_less_silica_eV": -0.65, "slab_gap_eV": 1.54, "highest_filled_state_shares": {"O": 0.95, "Si": 0.0, "Hf": 0.05, "U": 0.0, "Nd": 0.0}, "lowest_empty_state_shares": {"O": 0.08, "Si": 0.0, "Hf": 0.0, "U": 0.91, "Nd": 0.0}, "threshold_shift_V": -1.342, "largest_force_left_eV_per_angstrom": 0.461, "dopants": {"Nd": {"effective_coordination_number": 5.73, "oxygen_bond_angstrom": 2.414, "share_of_its_oxygens_on_Si": 0.55, "share_of_its_oxygens_on_Hf": 0.45}, "U": {"effective_coordination_number": 4.07, "oxygen_bond_angstrom": 1.987, "share_of_its_oxygens_on_Si": 0.25, "share_of_its_oxygens_on_Hf": 0.38}}, "Si_O_Si_bridges": 44, "oxygens_on_one_Si": 8, "O_O_bonds": 0}, "structure_from_the_learned_potentials": {"cell_angstrom": [10.5, 10.5, 28.0], "elements": "O O O Si O Si O Si O O O Si Si O Si O Si O O Si O O O Si Si O O O Si Si O Si O Si O Si O Si O Si O O Si O Si O O O O Si O O O O O O O O O O Si O Si O Si O O O O O Si O Hf Hf O Hf O O O O O O Hf O Hf Hf O Hf O Hf O O O O O Hf Hf Hf O O Hf O Hf O O O O Hf Hf O O O Hf O O O Hf O O Hf O O O Hf O O O O O O Hf O Hf O O O Hf O O Hf O O Hf O U O U Nd O O O O O Nd O O O", "tags": "1110100110100011111010010000001110010101011001001011010100111100100011102221121221221211112211121112121211212121221211222122212121112122121212211111111111111", "positions_angstrom": [[2.936, 5.863, 9.992], [8.025, 2.459, 12.478], [4.551, 0.318, 9.837], [3.048, 6.274, 8.468], [5.791, 5.707, 9.731], [3.704, 4.766, 6.002], [3.866, 1.414, 7.513], [4.955, 0.456, 11.402], [7.593, 5.766, 14.237], [5.513, 8.206, 5.388], [7.615, 6.637, 11.384], [8.765, 9.824, 6.32], [5.03, 0.634, 8.33], [2.208, 0.648, 5.564], [1.558, 8.069, 11.415], [5.702, 9.65, 12.023], [5.613, 7.152, 9.009], [8.051, 9.007, 11.647], [8.449, 1.564, 9.89], [8.962, 6.721, 6.512], [5.235, 5.487, 14.826], [8.94, 5.704, 7.791], [10.147, 10.12, 5.476], [2.252, 5.184, 11.272], [7.987, 1.631, 8.307], [7.657, 6.452, 5.541], [0.04, 3.918, 8.949], [5.44, 9.821, 7.438], [5.764, 9.775, 5.831], [8.961, 4.293, 8.588], [3.661, 0.46, 12.423], [6.667, 8.144, 11.582], [1.983, 3.679, 10.65], [3.611, 1.467, 5.912], [2.461, 5.691, 5.4], [6.217, 6.652, 14.236], [8.666, 0.412, 7.51], [9.007, 1.846, 11.401], [1.766, 6.825, 7.646], [0.884, 10.133, 9.181], [6.324, 6.992, 7.585], [8.111, 4.444, 9.948], [6.473, 2.916, 12.607], [6.371, 1.542, 8.38], [6.106, 6.777, 5.98], [1.049, 1.285, 9.483], [8.414, 3.063, 7.658], [5.112, 5.533, 5.576], [1.772, 9.044, 10.086], [1.471, 6.856, 6.037], [6.164, 8.257, 10.022], [9.897, 9.672, 9.73], [4.819, 0.511, 5.236], [2.922, 5.111, 12.691], [8.879, 8.308, 6.917], [6.328, 4.356, 11.89], [3.632, 4.993, 7.623], [3.628, 3.132, 5.59], [1.077, 6.454, 11.432], [10.262, 2.825, 11.286], [9.483, 9.531, 11.288], [5.799, 7.41, 12.834], [1.202, 9.896, 5.983], [1.726, 8.403, 5.503], [6.971, 5.294, 10.758], [1.096, 9.805, 7.587], [4.09, 7.516, 8.666], [7.354, 10.024, 5.504], [9.599, 6.148, 16.896], [0.135, 8.65, 12.098], [0.754, 2.865, 10.01], [10.402, 6.494, 5.77], [4.083, 9.492, 22.33], [9.34, 9.487, 22.342], [5.23, 0.739, 22.764], [2.945, 9.648, 18.6], [4.185, 6.716, 17.411], [0.304, 2.487, 20.946], [9.312, 3.998, 18.333], [5.555, 5.991, 20.945], [5.226, 4.242, 22.759], [4.729, 9.236, 17.911], [4.079, 5.988, 22.329], [8.086, 2.487, 20.759], [5.664, 0.536, 17.179], [1.421, 0.739, 21.228], [1.582, 4.261, 19.209], [0.363, 0.689, 17.328], [1.208, 2.59, 17.125], [8.294, 5.866, 18.571], [0.306, 9.489, 20.947], [8.081, 5.991, 20.758], [3.922, 1.071, 18.087], [0.691, 4.828, 14.751], [1.878, 7.77, 18.981], [1.416, 7.738, 21.224], [8.354, 9.442, 18.584], [2.685, 2.64, 18.59], [8.798, 3.802, 15.656], [2.79, 0.744, 22.703], [10.496, 4.303, 16.587], [10.483, 7.733, 22.757], [2.946, 5.758, 18.584], [5.225, 7.739, 22.761], [6.145, 2.995, 14.16], [3.588, 8.1, 15.015], [8.044, 0.739, 22.721], [6.878, 4.151, 15.633], [4.08, 2.488, 22.332], [6.777, 0.739, 19.085], [2.829, 5.985, 20.741], [7.071, 9.558, 17.085], [1.417, 4.237, 21.225], [2.835, 9.5, 20.742], [9.27, 0.914, 18.494], [5.561, 9.492, 20.95], [7.876, 2.559, 18.648], [10.212, 0.943, 15.431], [2.786, 4.24, 22.698], [9.338, 2.485, 22.342], [0.301, 5.986, 20.942], [2.79, 8.258, 12.418], [8.04, 7.74, 22.715], [6.671, 4.24, 21.241], [10.483, 4.236, 22.76], [9.62, 0.464, 12.038], [2.833, 2.487, 20.741], [1.611, 5.83, 17.074], [2.787, 7.741, 22.693], [9.512, 7.686, 18.853], [0.443, 7.653, 17.343], [6.952, 4.259, 19.215], [9.335, 5.985, 22.341], [6.262, 7.882, 15.266], [8.04, 4.238, 22.715], [8.09, 9.497, 20.759], [5.896, 7.648, 17.204], [10.487, 0.736, 22.762], [1.587, 0.728, 19.104], [6.675, 0.74, 21.245], [4.833, 0.134, 15.269], [5.56, 2.489, 20.951], [6.67, 7.74, 21.242], [6.93, 5.782, 17.077], [10.447, 9.641, 14.53], [3.888, 4.062, 18.045], [3.914, 9.505, 13.837], [2.9, 5.8, 14.883], [6.65, 2.43, 16.971], [6.972, 7.696, 19.013], [1.75, 10.177, 14.257], [8.871, 8.731, 14.3], [5.675, 1.86, 11.665], [9.761, 6.207, 13.742], [0.645, 7.669, 15.137], [9.773, 9.355, 16.994], [1.711, 9.591, 17.053]]}, "structure_after_r2SCAN": {"cell_angstrom": [10.5, 10.5, 28.0], "elements": "O O O Si O Si O Si O O O Si Si O Si O Si O O Si O O O Si Si O O O Si Si O Si O Si O Si O Si O Si O O Si O Si O O O O Si O O O O O O O O O O Si O Si O Si O O O O O Si O Hf Hf O Hf O O O O O O Hf O Hf Hf O Hf O Hf O O O O O Hf Hf Hf O O Hf O Hf O O O O Hf Hf O O O Hf O O O Hf O O Hf O O O Hf O O O O O O Hf O Hf O O O Hf O O Hf O O Hf O U O U Nd O O O O O Nd O O O", "tags": "1110100110100011111010010000001110010101011001001011010100111100100011102221121221221211112211121112121211212121221211222122212121112122121212211111111111111", "positions_angstrom": [[2.96, 5.832, 9.99], [7.913, 2.387, 12.478], [4.485, 0.353, 9.809], [3.048, 6.274, 8.468], [5.857, 5.785, 9.773], [3.704, 4.766, 6.002], [3.866, 1.414, 7.513], [4.8, 0.54, 11.38], [7.048, 6.042, 14.236], [5.513, 8.206, 5.388], [7.752, 6.681, 11.429], [8.765, 9.824, 6.32], [5.03, 0.634, 8.33], [2.208, 0.648, 5.564], [1.33, 8.018, 11.382], [5.54, 9.733, 11.982], [5.613, 7.171, 8.992], [7.861, 9.167, 11.486], [8.419, 1.569, 9.884], [8.962, 6.721, 6.512], [4.598, 5.793, 14.625], [8.94, 5.704, 7.791], [10.147, 10.12, 5.476], [2.108, 5.188, 11.193], [7.987, 1.631, 8.307], [7.657, 6.452, 5.541], [0.04, 3.918, 8.949], [5.44, 9.821, 7.438], [5.764, 9.775, 5.831], [8.961, 4.293, 8.588], [3.429, 0.506, 12.265], [6.45, 8.363, 11.492], [1.959, 3.654, 10.603], [3.611, 1.467, 5.912], [2.461, 5.691, 5.4], [5.654, 6.868, 14.0], [8.666, 0.412, 7.51], [8.941, 1.867, 11.391], [1.766, 6.825, 7.646], [0.846, 10.142, 9.169], [6.324, 6.992, 7.585], [8.134, 4.463, 9.953], [6.388, 2.972, 12.569], [6.371, 1.542, 8.38], [6.106, 6.777, 5.98], [1.014, 1.276, 9.472], [8.414, 3.063, 7.658], [5.112, 5.533, 5.576], [1.675, 9.062, 10.142], [1.471, 6.856, 6.037], [6.165, 8.363, 9.891], [9.826, 9.694, 9.618], [4.819, 0.511, 5.236], [2.592, 5.124, 12.682], [8.879, 8.308, 6.917], [6.381, 4.402, 11.853], [3.632, 4.993, 7.623], [3.628, 3.132, 5.59], [0.924, 6.437, 11.19], [10.223, 2.804, 11.281], [9.33, 9.543, 11.136], [5.557, 7.337, 12.435], [1.202, 9.896, 5.983], [1.726, 8.403, 5.503], [7.053, 5.378, 10.777], [1.096, 9.805, 7.587], [4.09, 7.516, 8.666], [7.354, 10.024, 5.504], [9.069, 6.682, 16.624], [-0.157, 8.552, 11.972], [0.721, 2.846, 10.0], [10.402, 6.494, 5.77], [3.547, 10.021, 21.995], [8.804, 10.016, 22.007], [4.694, 1.268, 22.429], [2.406, 10.143, 18.298], [3.734, 7.251, 17.299], [-0.232, 3.016, 20.611], [8.933, 4.705, 18.42], [5.019, 6.52, 20.61], [4.69, 4.77, 22.424], [4.228, 9.74, 17.728], [3.543, 6.517, 21.995], [7.55, 3.016, 20.424], [5.13, 1.022, 17.004], [0.885, 1.268, 20.893], [1.063, 4.766, 18.869], [-0.142, 1.205, 17.027], [0.68, 3.084, 16.833], [7.76, 6.447, 18.303], [-0.229, 10.017, 20.612], [7.545, 6.519, 20.424], [3.345, 1.544, 17.795], [-0.048, 5.227, 14.588], [1.334, 8.28, 18.674], [0.88, 8.266, 20.889], [7.802, 9.992, 18.254], [2.172, 3.152, 18.28], [8.075, 4.012, 16.188], [2.254, 1.272, 22.368], [9.973, 4.818, 16.503], [9.947, 8.262, 22.422], [2.438, 6.255, 18.295], [4.69, 8.268, 22.426], [5.961, 3.179, 14.085], [2.907, 8.548, 15.146], [7.508, 1.268, 22.386], [6.188, 4.521, 15.565], [3.544, 3.017, 21.997], [6.318, 1.225, 18.761], [2.293, 6.514, 20.406], [6.538, 10.029, 16.716], [0.881, 4.766, 20.89], [2.299, 10.028, 20.407], [8.744, 1.456, 18.123], [5.025, 10.02, 20.616], [7.466, 3.186, 18.255], [9.871, 1.373, 15.041], [2.25, 4.769, 22.363], [8.802, 3.013, 22.007], [-0.235, 6.515, 20.607], [2.398, 8.128, 12.582], [7.505, 8.268, 22.38], [6.135, 4.768, 20.906], [9.947, 4.764, 22.425], [9.554, 0.442, 11.961], [2.297, 3.015, 20.406], [1.112, 6.357, 16.77], [2.251, 8.27, 22.358], [8.997, 8.27, 18.568], [-0.079, 8.162, 17.087], [6.41, 4.79, 18.851], [8.799, 6.514, 22.006], [5.471, 8.269, 14.795], [7.504, 4.767, 22.38], [7.554, 10.025, 20.425], [5.371, 8.173, 16.896], [9.951, 1.265, 22.427], [1.033, 1.235, 18.776], [6.139, 1.269, 20.91], [4.299, 0.519, 15.109], [5.024, 3.018, 20.616], [6.134, 8.269, 20.907], [6.391, 6.381, 16.809], [10.02, 10.021, 14.328], [3.351, 4.564, 17.681], [3.438, 9.733, 13.848], [2.184, 6.286, 14.542], [5.871, 2.933, 16.856], [6.443, 8.265, 18.704], [1.403, 10.49, 13.953], [8.437, 9.036, 14.027], [5.522, 1.932, 11.679], [9.097, 6.722, 13.569], [0.208, 8.092, 14.848], [9.243, 9.869, 16.635], [1.156, 10.094, 16.741]]}, "notes_on_the_results": {"known_limit": "Where our DFT code holds a lanthanide's 4f shell in the core, it uses pslibrary's PAW files with an added f projector. That projector was set by agreement with VASP, so a repeat in VASP isn't wholly independent. "}, "run_times": ["melt and quench of 2 cells with the learned potential PET-MAD, 64 runs (157 atoms): 1,991 to 5,179 s each on 4 vCPUs (AMD EPYC, Intel Xeon).", "r²SCAN relaxation in our DFT code, 126 runs (157 atoms): 367 to 2,082 s each on 16 vCPUs (AMD EPYC, Intel Xeon).", "HSE06 single point in our DFT code, 4 runs (157 atoms): 545 to 947 s each on 16 vCPUs (AMD EPYC)."]}